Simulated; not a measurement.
{"formula": "La3RuAl3Si2", "space_group": "P-62m", "property": "relaxed structure and formation energy", "method": {"name": "r²SCAN", "program": "dft", "known_error": "On alloys and other crystals with few anions or none in our tests, it missed measured formation enthalpies by 0.05 eV per atom and volumes by 1.5% on average. Its competing phases and elements may have used any of our builds. Put on one zero, their energies agreed within 0.13 meV per atom in nine of ten, but about one magnetic run in fifty ended in another state."}, "notes": ["A learned potential took the relaxation's first steps, and DFT finished it. No distortion of lower symmetry was looked for, except any that an order of spins or orbitals brings, so the crystal may be unstable against one.", "The hull is built from a list of measured and predicted phases of these elements, in the same method. Most of those were relaxed by a learned potential and then loosely by DFT, which in a few left the potential's cell as it was.", "In our tests the cohesive energies of 22 transition metals missed by 0.4 eV per atom on average, and a compound carries its elements' errors in proportion.", "The states at the Fermi level are averaged over about 0.1 eV.", "The formation energy is relative to double hcp La, hcp Ru, fcc Al and diamond Si.", "Our list of phases has no other structure of this formula, so none was compared."], "values": {"formation_energy_eV_per_atom": -0.68, "energy_above_hull_meV_per_atom": 58, "cohesive_energy_eV_per_atom": 4.92, "band_gap_eV": 0.0, "states_at_fermi_level_per_eV_per_atom": 0.5, "unenhanced_sommerfeld_coefficient_mJ_per_K2_per_mol_of_atoms": 1.18, "density_g_per_cm3": 5.47, "volume_Å3_per_atom": 22.09, "magnetic_order": "none", "dimensions_of_bonding": 3, "is_polar": false, "nearest_neighbours_Å": {"Ru–Al": 2.74, "Al–Si": 2.88, "La–Ru": 2.94}, "neighbours": {"La": "1 Ru at 2.94 Å, 4 Si at 3.11 Å, 6 Al (4 at 3.38 and 2 at 3.46 Å) and 4 La at 3.76 Å", "Ru": "6 Al at 2.74 Å and 3 La at 2.94 Å", "Al": "2 Ru at 2.74 Å, 2 Al at 2.76 Å, 2 Si at 2.88 Å and 6 La (4 at 3.38 and 2 at 3.46 Å)", "Si": "3 Al at 2.88 Å and 6 La at 3.11 Å"}, "lowest_mixture_of_other_formulas": [{"formula": "RuAl2", "space_group": "Fddd", "share_of_atoms": 0.333, "formation_energy_eV_per_atom": -0.769, "structure_is_from": "the Materials Project"}, {"formula": "La4Si3", "space_group": "I-43d", "share_of_atoms": 0.311, "formation_energy_eV_per_atom": -0.762, "structure_is_by_analogy": true}, {"formula": "La3Al2Si2", "space_group": "Immm", "share_of_atoms": 0.311, "formation_energy_eV_per_atom": -0.718, "structure_is_by_analogy": true}, {"formula": "LaAl", "space_group": "Cmcm", "share_of_atoms": 0.044, "formation_energy_eV_per_atom": -0.466, "structure_is_from": "the Materials Project"}], "energy_above_that_mixture_meV_per_atom": 58}, "structure": {"cell": {"a": 7.182, "c": 4.451}, "sites": [["La", "3f", 0.4093, 0, 0], ["Ru", "1a", 0, 0, 0], ["Al", "3g", 0.7785, 0, 0.5], ["Si", "2d", "1/3", "2/3", 0.5]], "relaxed_in": "r²SCAN", "before_relaxation": {"source": "a calculated one from the Alexandria database", "space_group": "P-62m", "cell": {"a": 7.173, "c": 4.438}, "sites": [["La", "3f", 0.4099, 0, 0], ["Ru", "1a", 0, 0, 0], ["Al", "3g", 0.7755, 0, 0.5], ["Si", "2d", "1/3", "2/3", 0.5]]}}, "notes_on_the_results": {"notes": ["No lower state came from starting with parallel or opposed spins."]}, "run_times": {"relaxation_and_ground_state": ["The learned potential PET-MAD, first guess at the structure, which DFT may not use (9 atoms): 9 s on 4 vCPUs (Intel Xeon).", "r²SCAN single point, 8 runs: from 11 s (9 atoms, 200 k-points, light settings) to 26 s (18 atoms, 100 k-points, spin-polarised, light settings) on 4 vCPUs (AMD EPYC), summing to 2.4 min.", "r²SCAN single point, 2 runs (18 atoms, 144 k-points, spin-polarised, light settings): 16 to 18 s each on 16 vCPUs (AMD EPYC).", "r²SCAN relaxation (9 atoms, 243 k-points, 5 steps): 25 s on 4 vCPUs (AMD EPYC).", "r²SCAN single point with band energies (9 atoms, 324 k-points, bands at 116 k-points): 10 s on 16 vCPUs (AMD EPYC).", "Together these used 24 vCPU-minutes."]}}